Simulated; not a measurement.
{"formula": "Tm4Ir7Ge6", "space_group": "Im-3m", "property": "orbital make-up of the electronic states", "method": {"name": "r²SCAN, with Löwdin's projections of the states", "program": "our DFT code", "known_error": "In our tests on 61 crystals, our DFT code and VASP agreed within 0.05 eV on a centre and 1 point on a share nine times in ten, but another choice of orbitals often changes a share by 10 to 60% of itself, and typically moves a centre by 0.1 eV, or by 0.3 for an early metal's d and 0.7 for a metal's p."}, "notes": ["Our DFT code projects the states on free atoms' orbitals, made orthogonal by Löwdin's method, and our own script averages over energy, so counts and shares are approximate.", "A shell's centre is the mean energy of the middle 80% of its filled states, over all its element's atoms, and its marks are the means around their 10% and 90% points. Its count includes its share of the bonds, so a formally empty shell has one too.", "Energies are from the Fermi level, and states are counted down to −12 eV, or −17 for Tm 5d, Ge 4s and Ge 4p. A shell may have gaps between its marks, so its centre is a mean and needn't be a level. Weight in a distant band can pull a mark far out, and the centre too.", "Densities of states are of both spins, and are converged to about 5%, except beside narrow peaks and in dips. Those at the Fermi level are averaged over about 0.1 eV, so beside a steep edge they take in its tail.", "The rest of the states lies in shells that aren't named, such as most elements' outer s, or in no orbital, as between the atoms. Most metals' empty p shells aren't projected on, so their neighbours' counts and shares take in part of that weight.", "The d shell of Tm is wide enough to take in part of the neighbours' states, so its weight in the filled states and at the Fermi level can be too high.", "These states are calculated without spin–orbit coupling, which would split Ir 5d.", "The remaining notes are on the crystal's structure and ground state.", "Tm is calculated as trivalent, with its 4f electrons held in the core, so their moment and levels are left out. Its PAW file is pslibrary's, regenerated with an added f projector that was set by agreement with VASP.", "The ground state's values with spin–orbit coupling are our DFT code's without it, plus the changes that VASP finds in r²SCAN, since our DFT code can't add it with our PAW files that hold 4f electrons in the core."], "values": {"filled_shells": {"Tm 5d": {"electrons_per_atom": 2.2, "centre_eV": -3.65, "lower_mark_eV": -8.4, "upper_mark_eV": -0.9}, "Ir 5d": {"electrons_per_atom": 8.0, "centre_eV": -3.07, "lower_mark_eV": -5.4, "upper_mark_eV": -1.1}, "Ge 4s": {"electrons_per_atom": 1.3, "centre_eV": -9.55, "lower_mark_eV": -11.3, "upper_mark_eV": -4.6}, "Ge 4p": {"electrons_per_atom": 2.9, "centre_eV": -3.88, "lower_mark_eV": -6.7, "upper_mark_eV": -1.1}}, "states_at_the_fermi_level_per_eV_per_atom": 0.29, "mean_states_per_eV_per_atom_in_ranges_from_the_fermi_level": {"−1.5 to 0 eV": 0.58, "−0.3 to 0 eV": 0.28, "0 to 0.3 eV": 0.3, "0 to 1.5 eV": 0.25}, "shares_at_the_fermi_level_percent": {"Ir 5d": 50, "Tm 5d": 26, "Ge 4p": 14, "Ge 4s": 1, "the rest": 9}, "states_at_the_fermi_level_per_eV_per_atom_of_its_element": {"Tm 5d": 0.33, "Ir 5d": 0.36, "Ge 4s": 0.008, "Ge 4p": 0.11}}, "structure": {"cell": {"a": 8.289}, "sites": [["Tm", "8c", 0.25, 0.25, 0.25], ["Ir", "2a", 0, 0, 0], ["Ir", "12d", 0.25, 0, 0.5], ["Ge", "12e", 0.3174, 0, 0]], "relaxed_in": "r²SCAN", "starting_structure": "a calculated one from the Materials Project"}, "ground_state": {"method": "r²SCAN", "program": "our DFT code", "energy_above_hull_meV_per_atom": 0, "magnetic_order_without_4f_moments": "none"}, "notes_on_the_results": {"notes": ["Within 1.5 eV of the Fermi level the density of states, per eV and atom and averaged over about 0.1 eV, is highest (1.23) at −1.30 eV. Within 1.5 eV of the Fermi level it is lowest (0.096) at +0.70 eV."]}, "run_times": {"this_property": ["Our DFT code, r²SCAN single point with density of states (17 atoms, 6×6×6 k-mesh, 11×11×11 k-mesh for the density of states): 21 s on 16 vCPUs (AMD EPYC)."]}}